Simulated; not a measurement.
{"formula": "Mg2VO3(PO4)", "space_group": "Cm", "property": "lattice thermal conductivity", "of": {"temperature_K": 600}, "method": {"name": "the phonons' Boltzmann equation with three-phonon, four-phonon and isotope scattering, and wave-like tunnelling between branches, on forces from r²SCAN", "program": "The DFT code, phono3py 4.13 and FourPhonon 1.3, with our own scripts for the force constants", "known_error": "In our tests near 300 K, some in PBEsol, crystals that were too anharmonic for this method or had imaginary modes came out at 0.3 to 4 times the measured value."}, "notes": ["The crystal is taken as perfectly ordered, and any mixing of its elements on one kind of site, as in a solid solution, would usually lower the conductivity, and greatly if their masses differ widely.", "An element's sites are numbered in the order in which the structure lists them.", "Wavevectors q are in the reciprocal axes of the conventional cell.", "The remaining notes are on the crystal's structure and ground state.", "In our tests on thirteen oxides of pentavalent V, the gap in r²SCAN was from 13% narrower than the measured one to 30% wider, and more often wider."], "caution": "Some of these results are doubtful; see the notes after them.", "structure": {"cell": {"a": 6.391, "b": 8.445, "c": 4.736, "beta": 103.15}, "sites": [["Mg", "4b", 0, 0.1893, 0], ["V", "2a", 0.2606, 0, 0.5975], ["P", "2a", 0.7276, 0, 0.4051], ["O", "2a", 0.1166, 0, 0.2489], ["O", "2a", 0.5243, 0, 0.5332], ["O", "2a", 0.9124, 0, 0.6813], ["O", "4b", 0.227, 0.3504, 0.2229], ["O", "4b", 0.2613, 0.169, 0.7904]], "relaxed_in": "r²SCAN", "starting_structure": "a calculated one from the Open Quantum Materials Database"}, "values": {"conductivity_W_per_m_K": null}, "ground_state": {"method": "r²SCAN", "program": "dft", "energy_above_hull_meV_per_atom": 8, "magnetic_order": "none"}, "notes_on_the_results": {"notes": ["The conductivity isn't settled, since at 600 K the calculated widths of its phonons are on average 9.0% of their frequencies, and we trust this perturbation theory only up to 8%. The fitted force constants give no imaginary phonon.", "The solution itself came to 1.80 W/(m K), as a mean over directions. That and the figures below may be far off, and count as no values. In our tests, crystals that were too anharmonic mostly came out at 0.4 to 0.9 times their measured conductivities, but CuI at 4 times. The force constants were fitted to the forces in 142 randomly displaced supercells, with Born charges found by perturbation theory with r²SCAN.", "By direction, the solution came to 1.96 W/(m K) along a, 1.63 along b and 1.80 along c.", "The heat capacity is 3.22 MJ/(m³ K). In displacements as large as classical thermal motion's, the cubic forces are 19% of the harmonic ones. The strongest bonds set that figure, which says little of a loosely held atom. Over all the modes, most of which carry little heat, the phonons' widths are on average 9.0% of their frequencies. Four-phonon collisions make 29% of the scattering of those that carry the heat.", "Half of the heat is carried by phonons below 84 cm⁻¹, and nine tenths below 406, in a spectrum that reaches 1155 and whose widest gap runs from 666 to 826. Half is carried by free paths of over 3.2 nm, in modes that hold 0.83% of the heat capacity. Half is carried by phonons that are faster than 3.6 km/s, and half by those that live longer than 0.81 ps. These medians follow whichever modes still carry the heat, so more scattering can raise them.", "By frequency, in steps of 100 cm⁻¹ from zero, the shares of the heat are 58, 20, 7, 5, 4, 1, 0, 0 and 1%, with 4% above 900. By branch, counted from the lowest at each wavevector, the first 6 carry 21, 28, 20, 4, 2 and 3%, and the other 27 together 23%.", "These are the 8 modes with the largest shares of the heat on this mesh of 770 wavevectors, each with its number of equivalent wavevectors, its frequency, speed and lifetime, and their joint share: branch 3 at q = (0, 0, 1/11), ×2, 51 cm⁻¹, 7.7 km/s, 4.8 ps, 4.0%; branch 2 at q = (0, 0, 1/11), ×2, 31 cm⁻¹, 4.7 km/s, 9.8 ps, 3.0%; branch 3 at q = (1/7, 0, 0), ×2, 59 cm⁻¹, 7.5 km/s, 2.7 ps, 2.7%; branch 2 at q = (0, 1/5, 0), ×2, 40 cm⁻¹, 5.0 km/s, 5.5 ps, 2.6%; branch 3 at q = (0, 1/5, 0), ×2, 57 cm⁻¹, 6.8 km/s, 2.6 ps, 2.3%; branch 2 at q = (0, 1/5, 1/11), ×4, 40 cm⁻¹, 3.8 km/s, 3.6 ps, 1.5%; branch 1 at q = (0, 0, 1/11), ×2, 27 cm⁻¹, 4.4 km/s, 5.3 ps, 1.4%; branch 1 at q = (1/7, 1/5, 0), ×4, 43 cm⁻¹, 3.7 km/s, 3.4 ps, 1.4%. The modes nearest Γ also stand for the longer waves that the mesh misses, so their shares, and those of the lowest frequencies, depend on the mesh. The four-phonon rates are sampled at random, so the lifetime and share of a mode that is scattered mostly that way can be far off.", "It would be 28% higher without four-phonon scattering, the same with one isotope of each element, and the same by relaxation times, which treat every collision as resisting the flow. Tunnelling between modes gives 48% of it, or 0.86 W/(m K), which is left out of the shares of the heat above. Our own correction for the longest sound waves, which phono3py's mesh samples poorly, gives 7% of the conductivity. In grains of 100 nm, whose walls scatter every phonon, it is 1.72 W/(m K), or 96% as much. That includes 0.86 W/(m K) of tunnelling, which was calculated again with the walls' scattering added to the modes' widths. Of the heat in those grains, tunnelling aside, half is carried below 89 cm⁻¹ and nine tenths below 423, and the lowest three branches carry 66%. With tunnelling, the conductivity within such a grain is 1.90 W/(m K) along a, 1.56 along b and 1.70 along c. Tunnelling isn't calculated again for the mean values without four-phonon scattering and with one isotope of each element, but is held at 0.86 W/(m K).", "By the fitted force constants, the lowest optical mode at Γ is 112 cm⁻¹, with 86% of its kinetic energy on O (48% on O2 and 21% on O4) and 13% on Mg; and the lowest mode of the waves that double the cell, at q = (1/2, 1/2, 1/2), is 69 cm⁻¹, with 70% of its kinetic energy on O (34% on O2 and 17% on O4) and 15% on V. A mode can be low because its atoms are heavy, so these shares needn't show which atom is held most loosely.", "At 600 K its phonons are strongly damped. Heat then also shifts their frequencies, which is left out, and can change the value by a third or more.", "A separate calculation of its harmonic spectrum, by frozen waves, found no imaginary mode at its own wavevectors."]}, "run_times": {"this_property": ["Drawing of randomly displaced supercells: 2 s on 4 vCPUs (AMD EPYC).", "r²SCAN single point, 46 runs: from 5 s (55 atoms, 2×2×2 k-mesh) to 10 s (55 atoms, 9 k-points) on 16 vCPUs (AMD EPYC), summing to 6.0 min.", "r²SCAN single point, 100 runs: from 7 s (44 atoms, 4 k-points) to 24 s (44 atoms, 12 k-points) on 4 vCPUs (AMD EPYC), summing to 24 min.", "r²SCAN DFPT permittivity and Born charges with their ground state (11 atoms, 80 k-points, further k-points of its own for the field's response): 11 s on 16 vCPUs (AMD EPYC).", "phono3py and FourPhonon, phonon Boltzmann transport with three-phonon scattering and randomly sampled four-phonon processes, after a fit of force constants to given forces (11 atoms, 770 three-phonon q-points): 9.2 min on 16 vCPUs (AMD EPYC).", "Together these used 5.7 vCPU-hours."]}}